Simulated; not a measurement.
{"formula": "Ba2GeSi", "space_group": "Amm2", "property": "electric field gradients and quadrupole couplings", "method": {"name": "r²SCAN", "program": "dft", "known_error": "In our tests on 74 crystals, 83 quadrupole couplings of various elements lay typically 10% from the measured ones, and within 25% four times in five, though small ones can be far off."}, "notes": ["The gradients are for atoms at rest. Vzz is the tensor's principal value of largest size. A coupling is the size of eQVzz/h, for the isotope's tabulated quadrupole moment Q (Stone, IAEA, INDC(NDS)-0833, 2021). A site's number counts its element's sites in the structure's order."], "caution": "Some of these results are doubtful; see the notes after them.", "structure": {"cell": {"a": 4.228, "b": 5.076, "c": 12.057}, "sites": [["Ba", "2a", 0, 0, 0], ["Ba", "2b", 0.5, 0, 0.2759], ["Ge", "2a", 0, 0, 0.699], ["Si", "2b", 0.5, 0, 0.5773]], "relaxed_in": "r²SCAN", "starting_structure": "a calculated one from the Open Quantum Materials Database"}, "values": {"sites": {"Ba1": {"Vzz_1e21_V_per_m2": 3.22, "asymmetry": 0.45, "Vzz_axis": "along c (towards a neighbouring Ge)", "isotope": "137Ba", "quadrupole_coupling_size_MHz": 18.4, "highest_NQR_line_MHz": 9.5}, "Ba2": {"Vzz_1e21_V_per_m2": 2.0, "asymmetry": 0.9, "Vzz_axis": "along c (towards a neighbouring Si)", "isotope": "137Ba", "quadrupole_coupling_size_MHz": 11.4, "highest_NQR_line_MHz": 6.45}, "Ge": {"Vzz_1e21_V_per_m2": -9.89, "asymmetry": 0.83, "isotope": "73Ge", "quadrupole_coupling_size_MHz": 46.9, "highest_NQR_line_MHz": 7.36}, "Si": {"Vzz_1e21_V_per_m2": -4.06, "asymmetry": 0.89}}}, "ground_state": {"method": "r²SCAN", "program": "dft", "energy_above_hull_meV_per_atom": 7, "magnetic_order": "none"}, "notes_on_the_results": {"notes": ["At Ge and Si, a coarser mesh of k-points may change the gradient by up to a quarter, or by 0.04 × 10²¹ V/m² where it is small.", "Where the asymmetry is near 1, Vzz's sign and axis say little."]}, "run_times": {"this_property": ["r²SCAN single point with electric field gradients, 2 runs (4 atoms): 13 s (2,940 k-points) and 30 s (7,840 k-points) on 16 vCPUs (AMD EPYC)."]}}